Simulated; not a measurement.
{"formula": "C10H20MoN2O2", "space_group": "P-1", "property": "band gap", "method": {"name": "HSE06, without phonons or spin–orbit coupling, but for the values that name the coupling", "program": "dft", "known_error": ""}, "notes": ["Coordinates of k are in the reciprocal axes of the conventional cell."], "structure": {"cell": {"a": 8.101, "b": 8.866, "c": 9.364, "alpha": 68.63, "beta": 76.44, "gamma": 66.1}, "sites": [["N", "2i", 0.1643, 0.1976, 0.394], ["N", "2i", 0.2177, 0.0052, 0.6337], ["H", "2i", 0.0453, 0.5439, 0.374], ["H", "2i", 0.0865, 0.4908, 0.7291], ["H", "2i", 0.0669, 0.6192, 0.1704], ["H", "2i", 0.0736, 0.3092, 0.0974], ["H", "2i", 0.0757, 0.0691, 0.9028], ["H", "2i", 0.159, 0.7598, 0.9063], ["H", "2i", 0.2406, 0.1682, 0.8323], ["H", "2i", 0.2338, 0.413, 0.0147], ["H", "2i", 0.2771, 0.9792, 0.9938], ["H", "2i", 0.3069, 0.1854, 0.1068], ["H", "2i", 0.3003, 0.3552, 0.5287], ["H", "2i", 0.3257, 0.3479, 0.2669], ["H", "2i", 0.3527, 0.591, 0.2373], ["H", "2i", 0.3474, 0.6696, 0.7831], ["H", "2i", 0.3811, 0.6862, 0.9565], ["H", "2i", 0.4394, 0.153, 0.6386], ["H", "2i", 0.4519, 0.9158, 0.7458], ["H", "2i", 0.5074, 0.5409, 0.3683], ["H", "2i", 0.4838, 0.2176, 0.4387], ["H", "2i", 0.4904, 0.7158, 0.1933], ["Mo", "2i", 0.0253, 0.9117, 0.6072], ["C", "2i", 0.0468, 0.5136, 0.2704], ["C", "2i", 0.1947, 0.3411, 0.2639], ["C", "2i", 0.2036, 0.3097, 0.112], ["C", "2i", 0.2216, 0.0437, 0.8825], ["C", "2i", 0.2498, 0.1385, 0.5205], ["C", "2i", 0.268, 0.7692, 0.3648], ["C", "2i", 0.2989, 0.7507, 0.8594], ["C", "2i", 0.3079, 0.931, 0.7754], ["C", "2i", 0.3748, 0.2199, 0.5325], ["C", "2i", 0.415, 0.6461, 0.2877], ["O", "2i", 0.1793, 0.9175, 0.2802], ["O", "2i", 0.2349, 0.7236, 0.511]], "relaxed_in": "r²SCAN+rVV10", "starting_structure": "a measured one from the Crystallography Open Database"}, "values": {"band_gap_eV": 3.07, "gap_type": "indirect, but nearly direct", "valence_top_at": "Γ", "conduction_bottom_at": "zone-boundary point k = (0.5, 0, 0)", "least_direct_gap_eV": 3.08, "least_direct_gap_at": "zone-boundary point k = (0.5, 0, 0)", "band_gap_with_spin_orbit_eV": 3.07}, "ground_state": {"method": "r²SCAN+rVV10", "program": "dft", "energy_above_hull_meV_per_atom": 113, "band_gap_eV": 2.4, "magnetic_order": "none"}, "notes_on_the_results": {"notes": ["Spin–orbit coupling doesn't change the gap in r²SCAN on this structure, and so is taken not to change HSE06's.", "The remaining notes are on the crystal's structure and ground state.", "Its volume ends 6% smaller than in the measured structure from which it began. The calculation leaves out thermal and zero-point expansion."]}, "run_times": {"this_property": ["HSE06 single point with band energies (70 atoms, 3×3×3 k-mesh, bands at 7 k-points): 44 s on 32 vCPUs (Intel Xeon).", "r²SCAN single point, 2 runs (70 atoms): 7 s (3×3×3 k-mesh) and 44 s (80 k-points) on 16 vCPUs.", "r²SCAN single point with band energies, 2 runs (70 atoms, 3×3×3 k-mesh): 16 s (bands at 30 k-points) and 70 s (bands at 97 k-points) on 16 vCPUs (Intel Xeon).", "r²SCAN+SOC single point with band energies (70 atoms, 3×3×3 k-mesh, with a search for the band edges over many further k-points): 35 s on 16 vCPUs (Intel Xeon).", "Together these used 69 vCPU-minutes.", "Of these, the runs added for a study of the band edges with spin–orbit coupling (methods run: r²SCAN, r²SCAN+SOC) used 46 vCPU-minutes.", "A calculation may also rest on runs that weren't added for it."]}}